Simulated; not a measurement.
{"formula": "SrPdAgGe2", "space_group": "I-4m2", "property": "optical response and colour of a metal", "method": {"name": "r²SCAN", "program": "dft", "known_error": "In our tests on 21 metals, its reflectance near 633 nm missed the measured one by 4 percentage points in the median, but by 19 to 28 in copper, TiN and AuAl₂, and in an earlier test by 38 in VN."}, "notes": ["The spectrum is that of independent particles, without local fields or spin–orbit coupling. The free electrons' damping isn't calculated, but taken as 0.1 eV. The transitions between bands are smeared by 0.1 eV, and their lifetimes, which would smooth peaks and dips, are left out.", "A reflectance is a flat surface's at normal incidence, and the colour is that of its mirror reflection in daylight. They and ε are means over polarisations. The film is free-standing and has that mean ε, and the sunlight is AM1.5G. The sphere is far smaller than the wavelength, and a value for a range is a mean over photon energy. The dip is the lowest clear local minimum from 390 to 750 nm, and its place is only rough.", "r²SCAN puts the filled d bands of Ag too high, so any transitions from them begin too low, in a true metal by some tenths of an eV.", "The lowest plasmon is taken as the first energy at which ε₁ rises through zero with an ε₂ under 2, or under 5 if that zero is sharp. The strongest peak of energy loss can lie far higher. Over 8 eV ε₁ often grazes zero, so the plasmon can be many eV wide, and another zero could have counted. Its energy hasn't been tested against measurement."], "values": {"unscreened_plasma_energy_of_free_electrons_eV": 5.41, "least_unscreened_plasma_energy_over_polarisations_eV": 4.82, "polarisation_of_plasmon_and_onset": "along c", "lowest_plasmon_eV": 13.39, "interband_onset_eV": null, "reflectance_percent": {"450 nm": 38, "550 nm": 45, "633 nm": 51, "650 nm": 51}, "permittivity_at_633_nm": {"ε1": -3.0, "ε2": 9.3}, "dip_in_reflectance": {"wavelength_nm": 500, "reflectance_percent": 34}, "interband_ε2": {"0.5 eV": 37, "0.75 eV": 21, "1 eV": 12, "1.25 eV": 11, "1.5 eV": 10, "2 eV": 8.8, "3 eV": 11, "5 eV": 6.1}, "plasmonic_quality_−ε1/ε2_at_633_nm": 0.33, "colour_CIELAB": {"L*": 73, "a*": 8, "b*": 8, "C*": 11}, "sunlight_absorbed_by_an_opaque_piece_percent": 43, "daylight_through_a_10_nm_film_percent": 50, "width_of_hyperbolic_range_eV": 0.0, "absorption_of_a_small_sphere_in_water_um2_per_um3": {"400 to 700 nm": 24, "700 to 1350 nm": 9.1}, "mean_interband_ε2_from_800_to_2500_nm": 16}, "structure": {"cell": {"a": 4.452, "c": 10.378}, "sites": [["Sr", "2a", 0, 0, 0], ["Pd", "2c", 0, 0.5, 0.25], ["Ag", "2d", 0, 0.5, 0.75], ["Ge", "4e", 0, 0, 0.3785]], "relaxed_in": "r²SCAN", "starting_structure": "a calculated one from the Alexandria database"}, "ground_state": {"method": "r²SCAN", "program": "dft", "energy_above_hull_meV_per_atom": 31, "magnetic_order": "none"}, "notes_on_the_results": {"notes": ["The free electrons' plasma energy is 5.41 eV (4.8 across c and 6.4 along c). The plasmon is given for light polarised along c, where the crystal conducts best. That polarisation's ε₁ first rises through zero at 4.31 eV, but with an ε₂ of 4.1 that is too damped to count as a plasmon. With such a loss a zero counts only if its width is under a fifth of its energy, and this one's width is 1.29 eV. The lowest zero that is sharp, or has little loss, is the plasmon at 13.39 eV.", "Up to 8 eV, the mean ε₂ of the transitions between bands has a local peak of 11 at 3.0 eV. For light polarised along c, the ε₂ of the transitions between bands is already over 1 at 0.3 eV, the lowest energy that is looked at, so no onset is given. A clear window, in which it stays under 1 just above the plasmon, is looked for only where the plasmon lies under 5 eV.", "At 633 nm, by axis, ε is 0.98 + 9.9i across c and −11 + 8.1i along c. Depending on the polarisation, it reflects 40% across c and 73% along c, a contrast of 33 points.", "Between 0.5 and 5 eV, a small sphere of it in water absorbs with its most prominent peak at 2.36 eV, where its cross-section for each volume is 30 μm² per μm³ and ε is −4.7 + 4.9i for the polarisation that absorbs most. By 5 eV that cross-section has risen further, to 65. The sphere's plasmon needs ε₁ near −3.5 and a small ε₂.", "From 2.21 eV to 4.30 eV, ε₁ is negative for one polarisation and positive for another, and that is the widest of several such stretches. But to count as hyperbolic it has to be larger in size than ε₂ in both, and no such range is 0.05 eV wide. Within that stretch it comes nearest at 2.44 eV, where ε is 3.9 + 6.0i across c and −3.4 + 5.3i along c."]}, "run_times": {"this_property": ["r²SCAN single point with independent-particle optics (5 atoms, 600 k-points, 79 bands, k·p interpolation between the k-points): 58 s on 4 vCPUs (AMD EPYC)."]}}